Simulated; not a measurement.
{"formula": "Na2Mn(SO4)2·4H2O", "space_group": "P2_1/c", "property": "magnetic ordering temperature, exchange couplings and magnons", "method": {"name": "r²SCAN+U (U = 1.7 eV on Mn) fit to collinear orders' energies, with a classical Monte Carlo", "program": "The DFT code and UppASD 6.0.2", "known_error": "On oxides and fluorides with a U it was mostly too low, and came within a quarter of the measured ordering temperature for 7 of 9 in our first test but only 1 of 11 in a second, where it gave 0.1 to 2 times the measured one, and it was far too high for a ferromagnetic iodide."}, "notes": ["These values belong to the calculated collinear order, which may well not be the real one, and another order would have others.", "The couplings are from the energies of collinear orders, with the relaxed crystal held. 13 runs were made, in cells of up to 100 atoms. The k-meshes have 12 to 24 points.", "The model leaves out anisotropy, which can hold a collinear order against a small gain.", "The Curie–Weiss temperature is much rougher than an ordering temperature, and can have the wrong sign where couplings compete.", "A coupling's neighbours are the number of such pairs that an atom of its first site has, on average.", "With the same couplings, quantum spins S would have mean-field and Curie–Weiss temperatures (S + 1)/S times as large as these classical ones.", "With a U the couplings and magnons may still be too strong. Classical spins order too low, which can hide that in the temperature.", "The remaining notes are on the crystal's structure and ground state.", "In our tests on oxides of divalent Mn or Ni, the gap in r²SCAN with a U was mostly too narrow, by up to 1.8 eV.", "r²SCAN+U can choose the wrong magnetic order, or give one to a crystal that really has none."], "caution": "Some of these results are doubtful; see the notes after them.", "structure": {"cell": {"a": 5.479, "b": 8.338, "c": 11.187, "beta": 99.38}, "sites": [["Na", "4e", 0.1213, 0.0752, 0.3652], ["Mn", "2a", 0, 0, 0], ["H", "4e", 0.2439, 0.7173, 0.0142], ["H", "4e", 0.2212, 0.6426, 0.3363], ["H", "4e", 0.2375, 0.0448, 0.8112], ["H", "4e", 0.3366, 0.7066, 0.6386], ["S", "4e", 0.3806, 0.2089, 0.6364], ["O", "4e", 0.1261, 0.5421, 0.3281], ["O", "4e", 0.1862, 0.7216, 0.5789], ["O", "4e", 0.2148, 0.0833, 0.5785], ["O", "4e", 0.3259, 0.1353, 0.0743], ["O", "4e", 0.3556, 0.2242, 0.767], ["O", "4e", 0.3559, 0.6682, 0.8691]], "relaxed_in": "r²SCAN+U (U = 1.7 eV on Mn)", "starting_structure": "a measured one from the Crystallography Open Database"}, "values": {"curie_temperature_K": null, "mean_field_temperature_K": null, "curie_weiss_temperature_K": -0.21, "model_keeps_the_order": false, "magnon_bandwidth_meV": null, "mean_spins_with_what_they_induce_μB": {"Mn": 5.0}, "chief_couplings": [{"pair": "Mn–Mn", "distance_Å": 5.48, "neighbours": 2, "J_meV": 0.0}, {"pair": "Mn–Mn", "distance_Å": 6.98, "neighbours": 4, "J_meV": -0.01}, {"pair": "Mn–Mn", "distance_Å": 8.29, "neighbours": 4, "J_meV": 0.0}, {"pair": "Mn–Mn", "distance_Å": 8.34, "neighbours": 2, "J_meV": 0.0}]}, "ground_state": {"method": "r²SCAN+U", "program": "dft", "energy_above_hull_meV_per_atom": 0, "magnetic_order": "ferromagnetic", "kind_of_order_is_decided_in_this_method": false}, "notes_on_the_results": {"notes": ["They are fitted to E = −Σ J e·e over pairs of unit vectors, so a positive J favours parallel spins. There are 4 couplings, out to 8.3 Å, which take in those of longer bonds. The fit misses the energies by 0.00 meV per spin, where those energies span 0.06 meV per spin. One of the orders lies 0.06 meV per spin below the calculated order.", "All of one atom's couplings add up to: Mn −0.06 meV.", "Cooled in UppASD, the model ends in another collinear order, 0.06 meV per spin below this order. In that state the Mn–Mn pairs at 5.48 Å that are parallel in this order have a mean cosine of −1.00, and the Mn–Mn pairs at 6.98 Å that are parallel in this order have a mean cosine of −1.00.", "In a classical Monte Carlo (UppASD) the cooled state orders at 0.15 K, against 0.22 K in mean field. Since that state isn't the collinear order that was calculated, neither of its temperatures is given as a value.", "The remaining notes are on the crystal's structure and ground state.", "The magnetic order is undecided, since the lowest states are too close to rank with confidence.", "The gap depends on the order: in r²SCAN+U and on the same k-points, another state, with opposed spins and no net moment, has a gap that is 0.11 eV wider."]}, "run_times": {"this_property": ["r²SCAN+U single point, 13 runs (spin-polarised): from 12 s (50 atoms, 24 k-points) to 36 s (100 atoms, 12 k-points) on 16 vCPUs (AMD EPYC), summing to 4.9 min.", "UppASD, classical Heisenberg Monte Carlo temperature scan with the model's ground state (2 spins and 12 couplings per cell, supercells of some thousands of spins): 18 s on 16 vCPUs (Intel Xeon).", "Together these used 84 vCPU-minutes."]}}